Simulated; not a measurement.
{"formula": "YPd8P2", "space_group": "C2/m", "property": "orbital make-up of the electronic states", "method": {"name": "r²SCAN, with Löwdin's projections of the states", "program": "our DFT code", "known_error": "In our tests on 61 crystals, our DFT code and VASP agreed within 0.05 eV on a centre and 1 point on a share nine times in ten, but another choice of orbitals often changes a share by 10 to 60% of itself, and typically moves a centre by 0.1 eV, or by 0.3 for an early metal's d and 0.7 for a metal's p."}, "notes": ["Our DFT code projects the states on free atoms' orbitals, made orthogonal by Löwdin's method, and our own script averages over energy, so counts and shares are approximate.", "A shell's centre is the mean energy of the middle 80% of its filled states, over all its element's atoms, and its marks are the means around their 10% and 90% points. Its count includes its share of the bonds, so a formally empty shell has one too.", "Energies are from the Fermi level, and states are counted down to −12 eV, or −17 for Y 4d and P 3p. A shell may have gaps between its marks, so its centre is a mean and needn't be a level. Weight in a distant band can pull a mark far out, and the centre too.", "Densities of states are of both spins, and are converged to about 5%, except beside narrow peaks and in dips. Those at the Fermi level are averaged over about 0.1 eV, so beside a steep edge they take in its tail.", "The rest of the states lies in shells that aren't named, such as most elements' outer s, or in no orbital, as between the atoms. Most metals' empty p shells aren't projected on, so their neighbours' counts and shares take in part of that weight.", "The d shell of Y is wide enough to take in part of the neighbours' states, so its weight in the filled states and at the Fermi level can be too high."], "structure": {"cell": {"a": 11.799, "b": 4.042, "c": 9.2, "beta": 127.25}, "sites": [["Y", "2a", 0, 0, 0], ["Pd", "4i", 0.0263, 0, 0.3694], ["Pd", "4i", 0.2678, 0, 0.9069], ["Pd", "4i", 0.3199, 0, 0.6496], ["Pd", "4i", 0.3405, 0, 0.3558], ["P", "4i", 0.4413, 0, 0.2079]], "relaxed_in": "r²SCAN", "starting_structure": "a calculated one from the Open Quantum Materials Database"}, "values": {"filled_shells": {"Y 4d": {"electrons_per_atom": 1.8, "centre_eV": -2.94, "lower_mark_eV": -7.2, "upper_mark_eV": -0.5}, "Pd 4d": {"electrons_per_atom": 9.2, "centre_eV": -3.17, "lower_mark_eV": -5.3, "upper_mark_eV": -1.3}, "P 3p": {"electrons_per_atom": 3.4, "centre_eV": -5.27, "lower_mark_eV": -6.8, "upper_mark_eV": -1.0}}, "states_at_the_fermi_level_per_eV_per_atom": 0.4, "mean_states_per_eV_per_atom_in_ranges_from_the_fermi_level": {"−1.5 to 0 eV": 0.71, "−0.3 to 0 eV": 0.44, "0 to 0.3 eV": 0.38, "0 to 1.5 eV": 0.4}, "shares_at_the_fermi_level_percent": {"Pd 4d": 55, "P 3p": 19, "Y 4d": 8, "the rest": 17}, "states_at_the_fermi_level_per_eV_per_atom_of_its_element": {"Y 4d": 0.37, "Pd 4d": 0.3, "P 3p": 0.42}}, "ground_state": {"method": "r²SCAN", "program": "our DFT code", "energy_above_hull_meV_per_atom": 36, "magnetic_order": "none"}, "notes_on_the_results": {"notes": ["Within 1.5 eV of the Fermi level the density of states, per eV and atom and averaged over about 0.1 eV, is highest (1.53) at the lower end of that range. Within 1.5 eV of the Fermi level it is lowest (0.37) at +0.35 eV."]}, "run_times": {"this_property": ["Our DFT code, r²SCAN single point with density of states (11 atoms, 10×10×10 k-mesh, 18×18×18 k-mesh for the density of states): 2.1 min on 16 vCPUs (AMD EPYC)."]}}